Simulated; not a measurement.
{"formula": "Cs3TmY2S6", "space_group": "C2/m", "property": "relaxed structure and formation energy", "method": {"name": "r²SCAN+rVV10", "program": "our DFT code"}, "notes": ["A learned potential took the relaxation's first steps, and DFT finished it. No distortion of lower symmetry was looked for, except any that an order of spins or orbitals brings, so the crystal may be unstable against one.", "The hull is built from a list of measured and predicted phases of these elements, in the same method. Most of those were relaxed by a learned potential and then loosely by DFT, which in a few left the potential's cell as it was.", "A label such as Cs1 counts that element's sites, in the structure's order.", "The formation energy is relative to bcc Cs, hcp Tm (taken without spin, though weak 5d moments would lower that metal by about 25 meV per atom in r²SCAN with 4f frozen), hcp Y (ferromagnetic in r²SCAN+rVV10, unlike the real metal; the moments lower that metal by about 40 meV per Y atom) and orthorhombic S₈.", "Our list of phases has no other structure of this formula, so none was compared.", "Tm is calculated as trivalent, with its 4f electrons held in the core, so their moment and levels are left out. Its PAW file is pslibrary's, regenerated with an added f projector that was set by agreement with VASP.", "Holding 4f in the core leaves false steps in formation energy from one lanthanide to the next. The energy above the hull mostly cancels these steps. A frozen 4f shell overstates the lanthanides' contraction. In our r²SCAN tests against measured cells, insulators' volumes were typically 2% too large with Pr or Nd and 1 to 2% too small with Dy to Tm, against 0.5% too large with Y, La or Lu. Tm's empty 4f level may really lie below the conduction band, and narrow the gap.", "The gap in r²SCAN+rVV10 is usually too narrow, unless a real 4f level lies inside it."], "values": {"formation_energy_eV_per_atom": -2.177, "energy_above_hull_meV_per_atom": 3, "band_gap_eV": 2.44, "gap_is_direct": false, "least_direct_gap_eV": 2.76, "density_g_per_cm3": 4.58, "volume_Å3_per_atom": 28.32, "magnetic_order_without_4f_moments": "none", "dimensions_of_bonding": 3, "is_polar": false, "nearest_neighbours_Å": {"Tm–S": 2.73, "Y–S": 2.76, "Cs–S": 3.44}, "neighbours": {"Cs1": "6 S (4 at 3.44 and 2 at 3.47 Å)", "Cs2": "6 S (4 at 3.45 and 2 at 3.47 Å)", "Tm": "6 S at 2.73 Å [TmS₆ octahedron, angles 86 to 94°]", "Y": "6 S at 2.76 Å [YS₆ octahedron, angles 85 to 95°]", "S1": "1 Tm at 2.73 Å, 2 Y at 2.76 Å and 3 Cs (2 at 3.45 and 1 at 3.47 Å)", "S2": "1 Tm at 2.73 Å, 2 Y at 2.76 Å and 3 Cs (1 at 3.44, 1 at 3.45 and 1 at 3.47 Å)"}, "lowest_mixture_of_other_formulas": [{"formula": "CsYS2", "space_group": "P6_3/mmc", "share_of_atoms": 0.667, "formation_energy_eV_per_atom": -2.181, "structure_is_by_analogy": true}, {"formula": "CsTmS2", "space_group": "P6_3/mmc", "share_of_atoms": 0.333, "formation_energy_eV_per_atom": -2.178, "structure_is_from": "the Materials Project"}], "energy_above_that_mixture_meV_per_atom": 3}, "structure": {"cell": {"a": 6.998, "b": 12.119, "c": 8.347, "beta": 106.23}, "sites": [["Cs", "2a", 0, 0, 0], ["Cs", "4g", 0, 0.3326, 0], ["Tm", "2d", 0, 0.5, 0.5], ["Y", "4h", 0, 0.1666, 0.5], ["S", "4i", 0.2315, 0, 0.6825], ["S", "8j", 0.2254, 0.3353, 0.6821]], "relaxed_in": "r²SCAN+rVV10", "before_relaxation": {"source": "a calculated one from the Alexandria database", "space_group": "C2/m", "cell": {"a": 7.088, "b": 12.277, "c": 8.4, "beta": 106.33}, "sites": [["Cs", "2a", 0, 0, 0], ["Cs", "4g", 0, 0.3327, 0], ["Tm", "2d", 0, 0.5, 0.5], ["Y", "4h", 0, 0.1666, 0.5], ["S", "4i", 0.2308, 0, 0.6813], ["S", "8j", 0.2251, 0.3352, 0.681]]}}, "notes_on_the_results": {"notes": ["Through its 6 S, Tm shares edges with 6 Y. Through its 6 S, Y shares edges with 3 Tm and 3 Y. That count leaves out Cs.", "No moments survive from a start with parallel spins.", "The band gap is indirect, from Γ to the zone-boundary point k = (0.5, 0.5, −0.5). The least direct gap lies at a point near k = (0.5, 0.34, −0.48). Here k is in the reciprocal axes of the conventional cell."], "on_the_method": {"known_error": "On compounds with a large volume per atom in our tests, it missed measured formation enthalpies by 0.06 eV per atom and volumes by 1.7% on average. Its competing phases and elements may have used any of our builds. Put on one zero, their energies agreed within 0.13 meV per atom in nine of ten, but about one magnetic run in fifty ended in another state."}}, "run_times": {"relaxation_and_ground_state": ["The learned potential PET-OMat, first guess at the structure, which DFT may not use (12 atoms): 14 s on 4 vCPUs (AMD EPYC).", "Our DFT code, r²SCAN+rVV10 single point (12 atoms, 30 k-points, spin-polarised): 25 s on 4 vCPUs (Intel Xeon).", "Our DFT code, r²SCAN+rVV10 single point (12 atoms, 108 k-points): 9 s on 16 vCPUs (Intel Xeon).", "Our DFT code, r²SCAN+rVV10 relaxation (12 atoms, 30 k-points, 5 steps): 10 s on 16 vCPUs (Intel Xeon).", "Our DFT code, r²SCAN+rVV10 single point with band energies, 3 runs (12 atoms, 30 k-points): from 13 s (bands at 51 k-points) to 16 s (bands at 36 k-points) on 16 vCPUs (Intel Xeon), summing to 44 s.", "Our DFT code, r²SCAN+rVV10 single point with band energies, 2 runs (12 atoms, 30 k-points): 16 s (bands at 10 k-points) and 16 s (bands at 17 k-points) on 4 vCPUs (Intel Xeon).", "Together these used 22 vCPU-minutes."]}}